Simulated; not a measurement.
{"formula": "Rb2TiI2Cl4", "space_group": "I4/mmm", "property": "relaxed structure and formation energy", "method": {"name": "r²SCAN+rVV10", "program": "dft"}, "notes": ["A learned potential took the relaxation's first steps, and DFT finished it. No distortion of lower symmetry was looked for, except any that an order of spins or orbitals brings, so the crystal may be unstable against one.", "The values with spin–orbit coupling rest on a further run, with no atom moved. All the others leave it out.", "The hull is built from a list of measured and predicted phases of these elements, in the same method. Most of those were relaxed by a learned potential and then loosely by DFT, which in a few left the potential's cell as it was.", "In our tests the cohesive energies of 22 transition metals missed by 0.4 eV per atom on average, and a compound carries its elements' errors in proportion.", "The formation energy is relative to bcc Rb, ω-Ti (lower in r²SCAN+rVV10 than its usual form), solid I₂ and Cl₂ molecules.", "Our list of phases has no other structure of this formula, so none was compared.", "The gap of a halide in r²SCAN+rVV10 is typically 25 to 35% too narrow, by our tests.", "With spin–orbit coupling a gap in r²SCAN+rVV10 is usually too narrow, so it needn't be nearer the real one than the gap without."], "structure": {"cell": {"a": 7.419, "c": 10.338}, "sites": [["Rb", "4d", 0, 0.5, 0.25], ["Ti", "2a", 0, 0, 0], ["I", "4e", 0, 0, 0.2691], ["Cl", "8h", 0.2224, 0.2224, 0]], "relaxed_in": "r²SCAN+rVV10", "before_relaxation": {"source": "a calculated one, made by putting other elements into a structure from the Materials Project or the Crystallography Open Database and relaxing it with the learned potential PET-OMat", "space_group": "I4/mmm", "cell": {"a": 7.732, "c": 10.709}, "sites": [["Rb", "4d", 0, 0.5, 0.25], ["Ti", "2a", 0, 0, 0], ["I", "4e", 0, 0, 0.2632], ["Cl", "8h", 0.2143, 0.2143, 0]]}}, "values": {"formation_energy_eV_per_atom": -1.862, "energy_above_hull_meV_per_atom": 18, "cohesive_energy_eV_per_atom": 3.5, "band_gap_eV": 1.54, "gap_is_direct": false, "least_direct_gap_eV": 1.56, "density_g_per_cm3": 3.59, "volume_Å3_per_atom": 31.62, "magnetic_order": "none", "formation_energy_with_spin_orbit_eV_per_atom": -1.858, "band_gap_with_spin_orbit_eV": 1.32, "least_direct_gap_with_spin_orbit_eV": 1.33, "dimensions_of_bonding": 3, "is_polar": false, "nearest_neighbours_Å": {"Ti–Cl": 2.33, "Ti–I": 2.78, "Rb–Cl": 3.69}, "neighbours": {"Rb": "8 Cl at 3.69 Å and 4 I at 3.71 Å [RbCl₈I₄ cuboctahedron]", "Ti": "4 Cl at 2.33 Å and 2 I at 2.78 Å [TiCl₄I₂ octahedron]", "I": "1 Ti at 2.78 Å and 4 Rb at 3.71 Å", "Cl": "1 Ti at 2.33 Å and 4 Rb at 3.69 Å"}, "lowest_mixture_of_other_formulas": [{"formula": "Rb2TiCl6", "space_group": "Fm-3m", "share_of_atoms": 0.667, "formation_energy_eV_per_atom": -2.192, "structure_is_from": "the Materials Project"}, {"formula": "Rb2TiI6", "space_group": "Fm-3m", "share_of_atoms": 0.333, "formation_energy_eV_per_atom": -1.258, "structure_is_by_analogy": true}], "energy_above_that_mixture_meV_per_atom": 18}, "notes_on_the_results": {"notes": ["No moments survive from a start with parallel spins.", "The band gap is indirect, from Γ to the zone-boundary point k = (0.5, 0.5, 0). The least direct gap lies at Γ. Here k is in the reciprocal axes of the conventional cell."], "on_the_method": {"known_error": "On compounds with a large volume per atom in our tests, it missed measured formation enthalpies by 0.06 eV per atom and volumes by 1.7% on average. Its competing phases and elements may have used any of our builds. Put on one zero, their energies agreed within 0.13 meV per atom in nine of ten, but about one magnetic run in fifty ended in another state."}}, "run_times": {"relaxation_and_ground_state": ["The learned potential PET-MAD, first guess at the structure, which DFT may not use (9 atoms): 10 s on 4 vCPUs (Intel Xeon).", "r²SCAN+rVV10 single point, 3 runs (9 atoms): from 5 s (3×3×3 k-mesh) to 11 s (3×3×3 k-mesh, spin-polarised) on 4 vCPUs (AMD EPYC), summing to 23 s.", "r²SCAN+rVV10 relaxation (9 atoms, 3×3×3 k-mesh, 5 steps): 8 s on 4 vCPUs (AMD EPYC).", "r²SCAN+rVV10 single point with band energies, 2 runs (9 atoms, 3×3×3 k-mesh): 6 s (bands at 15 k-points) and 7 s (bands at 38 k-points) on 4 vCPUs (AMD EPYC).", "r²SCAN+rVV10+SOC single point with band energies, 2 runs (9 atoms, 3×3×3 k-mesh): 4 s (with a search for the band edges over many further k-points) and 9 s (bands at 10 k-points) on 16 vCPUs.", "Together these used 7.1 vCPU-minutes."]}}